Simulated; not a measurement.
{"formula": "Ca2MgZn7", "space_group": "P-4m2", "property": "optical response and colour of a metal", "method": {"name": "r²SCAN", "program": "dft", "known_error": "In our tests on 21 metals, its reflectance near 633 nm missed the measured one by 4 percentage points in the median, but by 19 to 28 in copper, TiN and AuAl₂, and in an earlier test by 38 in VN."}, "notes": ["The spectrum is that of independent particles, without local fields or spin–orbit coupling. The free electrons' damping isn't calculated, but taken as 0.1 eV. The transitions between bands are smeared by 0.1 eV, and their lifetimes, which would smooth peaks and dips, are left out.", "A reflectance is a flat surface's at normal incidence, and the colour is that of its mirror reflection in daylight. They and ε are means over polarisations. The film is free-standing and has that mean ε, and the sunlight is AM1.5G. The sphere is far smaller than the wavelength, and a value for a range is a mean over photon energy.", "The lowest plasmon is taken as the first energy at which ε₁ rises through zero with an ε₂ under 2, or under 5 if that zero is sharp. The strongest peak of energy loss can lie far higher. Over 8 eV ε₁ often grazes zero, so the plasmon can be many eV wide, and another zero could have counted. Its energy hasn't been tested against measurement."], "values": {"unscreened_plasma_energy_of_free_electrons_eV": 6.76, "least_unscreened_plasma_energy_over_polarisations_eV": 6.32, "polarisation_of_plasmon_and_onset": "none, as they are those of the mean ε", "lowest_plasmon_eV": 11.28, "interband_onset_eV": null, "reflectance_percent": {"450 nm": 58, "550 nm": 75, "633 nm": 82, "650 nm": 82}, "permittivity_at_633_nm": {"ε1": -17, "ε2": 8.7}, "interband_ε2": {"0.5 eV": 62, "0.75 eV": 35, "1 eV": 18, "1.25 eV": 15, "1.5 eV": 18, "2 eV": 7.6, "3 eV": 7.1, "5 eV": 3.8}, "plasmonic_quality_−ε1/ε2_at_633_nm": 2.0, "colour_CIELAB": {"L*": 89, "a*": 1, "b*": 14, "C*": 14}, "sunlight_absorbed_by_an_opaque_piece_percent": 22, "daylight_through_a_10_nm_film_percent": 40, "width_of_hyperbolic_range_eV": 0.0, "absorption_of_a_small_sphere_in_water_um2_per_um3": {"400 to 700 nm": 24, "700 to 1350 nm": 2.8}, "mean_interband_ε2_from_800_to_2500_nm": 26}, "structure": {"cell": {"a": 4.16, "c": 11.177}, "sites": [["Ca", "2g", 0, 0.5, 0.2643], ["Mg", "1a", 0, 0, 0], ["Zn", "1b", 0.5, 0.5, 0], ["Zn", "1c", 0.5, 0.5, 0.5], ["Zn", "1d", 0, 0, 0.5], ["Zn", "2g", 0, 0.5, 0.6284], ["Zn", "2g", 0, 0.5, 0.8493]], "relaxed_in": "r²SCAN", "starting_structure": "a calculated one from the Alexandria database"}, "ground_state": {"method": "r²SCAN", "program": "dft", "energy_above_hull_meV_per_atom": 53, "magnetic_order": "none"}, "notes_on_the_results": {"notes": ["The free electrons' plasma energy is 6.76 eV (7.0 across c and 6.3 along c). With the transitions between bands, the lowest plasmon lies at 11.28 eV, where the mean ε₁ rises through zero and ε₂, with the free electrons' part, is 0.51.", "Up to 8 eV, the mean ε₂ of the transitions between bands has a local peak of 8.0 at 2.8 eV. It is already over 1 at 0.3 eV, the lowest energy that is looked at, so no onset is given. A clear window, in which it stays under 1 just above the plasmon, is looked for only where the plasmon lies under 5 eV.", "At 633 nm, depending on the polarisation, it reflects 81% across c and 84% along c, a contrast of 3 points.", "The absorption of a small sphere of it in water has no strong, clear peak between 0.5 and 5 eV, but rises to 138 μm² per μm³ by 5 eV. The sphere's plasmon needs ε₁ near −3.5 and a small ε₂."]}, "run_times": {"this_property": ["r²SCAN single point with independent-particle optics (10 atoms, 324 k-points, 162-point k-mesh for the optics, 128 bands, k·p interpolation between the k-points): 93 s on 4 vCPUs (AMD EPYC)."]}}